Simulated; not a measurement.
{"material": "ScB₁₂ on Ge(111)", "family": "metallic compounds on silicon and germanium", "design": {"semiconductor": "Ge", "face": "(111)", "contact": "ScB12"}, "name": "ScB₁₂ on Ge(111)", "semiconductor": "Ge", "semiconductor_face": "(111)", "contact": "ScB12", "contact_structure": "relaxed from COD 1511397", "contact_space_group": "Fm-3m", "spin": "none, so any magnetic order is left out", "terminating_element": null, "segregated_element": null, "method": "Periodic cells of alternating semiconductor and contact, each with two interfaces and its own orientation of the contact, which takes the strain. The learned potential PET-MAD chose each cell's endings and arrangement. Our DFT code then relaxed all but the semiconductor's middle in r²SCAN (PAW, 480 eV). A barrier joins r²SCAN's Fermi level to the bulk's HSE06 band edges through the electrostatic potential in that middle, with spin–orbit coupling in the valence edge. It and the interface energy are means of the cell's two interfaces. The interface energy is against the bulk semiconductor and the strained contact, whose strain energy is the learned potential's, at the chemical potentials given, which are in the middle of any range that is left free, and against the pure element for any added atoms. That with no reservoir has each cell at the potentials that favour it least, of those that the two crystals allow. A relaxation has settled once its forces are under 0.12 eV/Å and the next step promises under 0.03 eV, or once they are under 0.35 eV/Å and two steps have gained under 0.03 eV.", "check_against_measurements": {"summary": "This method failed its comparison with measurements on such contacts. Against published barriers of 12 compound contacts on Si and Ge, half of them sputtered nitrides and most with one reading, it was 0.30 eV off (root mean square). The difference between two contacts was 0.36 eV off, which is worse than the 0.26 eV of predicting none, and had the right sign in only 7 of 18 pairs that differ by 0.2 eV or more. Three of the nitrides, including the worst miss, had an amorphous layer at the interface, which the calculation lacks, but it fails without them too. SiGe and interface energies are unchecked. So these values are this method's, and aren't known to be a real contact's.", "properties": {}}, "known_limit": "In the comparison with measurements, six of the seven contacts on Ge whose electron barriers were calculated under 0.35 eV measure 0.49 to 0.60 eV. So a low calculated electron barrier on Ge, or a high one for holes, is probably not a real contact's.", "notes": ["every interface is clean and at 0 K; the search lets the outer 3 to 4 Å of each crystal mix, which for a reactive metal can take up most or all of the contact, as that may be only 11 Å thick", "the search is short and can miss the lowest arrangement, and the barriers have no image lowering or band bending", "the k-mesh is shifted to leave out the zone's centre, so states at a band's very edge aren't sampled; a negative barrier means that the Fermi level lies in the band, and its size is rough", "VASP supplied the band edges' small steps from the k-mesh to the true extrema, and the spin–orbit shift"], "caution": "Some of these results are doubtful; see the notes after them.", "electron_barrier_eV": 0.23, "hole_barrier_eV": 0.42, "hse06_band_gap_eV": 0.65, "interface_energy_J_per_m2": 1.6, "interface_energy_with_no_reservoir_J_per_m2": 2.27, "values_are": "means over the cells", "cells_without_a_result": 0, "barrier_standard_error_eV": 0.11, "barrier_standard_error_is": "from the difference between a cell's two interfaces", "chemical_potentials_against_the_elements_eV": {"Ge": 0.0, "Sc": -1.49, "B": -0.12}, "cells": [{"contact_face": "(111)", "contact_strains_percent": [1.5, 1.5], "area_angstrom2": 97.6, "formula": "B168Ge98Sc20", "electron_barrier_eV": 0.17, "hole_barrier_eV": 0.49, "interface_energy_J_per_m2": 1.58, "rough_electron_barriers_at_the_semiconductors_upper_and_lower_faces_from_the_field_in_its_middle_eV": [0.22, 0.12], "depth_of_the_deepest_atom_whose_bonding_differs_from_the_bulks_angstrom": 4.1, "k_mesh": [4, 4, 1], "largest_force_eV_per_angstrom": 0.117, "relaxation_settled": true, "thickest_mixed_layer_angstrom": 0.9, "contact_atoms": 188, "contact_atoms_over_3.6_angstrom_from_the_semiconductors": 128, "structure_from_the_learned_potential": {"lattice_angstrom": [[-2.007, 10.427, 0.0], [-8.027, -6.951, 0.0], [3.028, 7.695, 39.291]], "species": ["B", "B", "B", "B", "B", "B", "B", "B", "B", "B", "B", "B", "B", "B", "B", "B", "B", "B", "B", "B", "B", "B", "B", "B", "B", "B", "B", "B", "B", "B", "B", "B", "B", "B", "B", "B", "Sc", "Sc", "Sc", "Sc", "B", "B", "B", "B", "B", "B", "B", "B", "B", "B", "B", "B", "Ge", "Ge", "Ge", "Ge", "Ge", "Ge", "Ge", "Sc", "Sc", "Ge", "Ge", "Ge", "Ge", "Ge", "Ge", "Ge", "Ge", "Ge", "Ge", "Ge", "Ge", "Ge", "Ge", "Ge", "Ge", "Ge", "Ge", "Ge", "Ge", "Ge", "Ge", "Ge", "Ge", "Ge", "Ge", "Ge", "Ge", "Ge", "Ge", "Ge", "Ge", "Ge", "Ge", "Ge", "Ge", "Ge", "Ge", "Ge", "Ge", "Ge", "Ge", "Ge", "Ge", "Ge", "Ge", "Ge", "Ge", "Ge", "Ge", "Ge", "Ge", "Ge", "Ge", "Ge", "Ge", "Ge", "Ge", "Ge", "Ge", "Ge", "Ge", "Ge", "Ge", "Ge", "Ge", "Ge", "Ge", "Ge", "Ge", "Ge", "Ge", "Ge", "Ge", "Ge", "Ge", "Ge", "Ge", "Ge", "Ge", "Ge", "Ge", "Ge", "Ge", "Sc", "Sc", "Ge", "Ge", "Ge", "Ge", "Ge", "Ge", "Ge", "B", "B", "B", "B", "B", "B", "B", "B", "B", "B", "B", "B", "Sc", "Sc", "Sc", "Sc", "B", "B", "B", "B", "B", "B", "B", "B", "B", "B", "B", "B", "B", "B", "B", "B", "B", "B", "B", "B", "B", "B", "B", "B", "B", "B", "B", "B", "B", "B", "B", "B", "B", "B", "B", "B", "B", "B", "B", "B", "B", "B", "B", "B", "B", "B", "B", "B", "Sc", "Sc", "Sc", "Sc", "B", "B", "B", "B", "B", "B", "B", "B", "B", "B", "B", "B", "B", "B", "B", "B", "B", "B", "B", "B", "B", "B", "B", "B", "B", "B", "B", "B", "B", "B", "B", "B", "B", "B", "B", "B", "B", "B", "B", "B", "B", "B", "B", "B", "B", "B", "B", "B", "Sc", "Sc", "Sc", "Sc", "B", "B", "B", "B", "B", "B", "B", "B", "B", "B", "B", "B"], "cartesian_positions_angstrom": [[-1.794, 7.445, -15.57], [-4.81, -1.182, -15.353], [-2.396, 2.789, -15.424], [-6.428, -0.564, -15.387], [-7.416, -3.478, -15.4], [-7.391, 4.576, -15.371], [-4.384, 5.142, -15.414], [-7.732, -1.784, -15.512], [-3.446, 7.996, -15.465], [-0.747, 2.254, -15.441], [-8.512, 1.712, -15.31], [-5.761, 4.019, -15.325], [-4.762, 6.812, -15.356], [-3.41, -0.078, -15.422], [-3.747, 1.608, -15.363], [-8.782, 3.419, -15.352], [-5.434, 2.289, -15.502], [-6.788, 1.192, -15.507], [-1.708, -0.644, -15.378], [-0.423, 0.501, -15.333], [-2.679, 4.574, -15.376], [-1.37, 5.722, -15.316], [-5.728, -4.088, -15.333], [-4.433, -2.951, -15.391], [-7.593, -0.878, -14.027], [-9.162, -0.018, -14.016], [-7.632, 0.904, -13.996], [-3.366, 2.585, -13.922], [-8.399, 4.417, -13.898], [-4.431, 7.811, -13.915], [-4.121, -1.944, -13.903], [-8.114, -5.424, -13.913], [-3.712, 4.356, -13.929], [-5.081, 3.158, -13.906], [-2.716, -0.824, -13.92], [-6.765, -4.222, -13.871], [-5.022, 0.564, -13.526], [-1.061, 3.963, -13.522], [-2.197, 9.241, -13.434], [-5.982, 5.66, -13.434], [-5.278, -1.854, -12.643], [-7.903, 3.409, -12.584], [-2.591, 1.922, -12.55], [-3.163, 5.309, -12.62], [-3.71, 7.049, -12.544], [-2.049, 6.722, -12.56], [-7.021, -1.537, -12.56], [-7.32, 1.717, -12.534], [-2.433, 0.164, -12.537], [-6.512, -3.168, -12.504], [-0.999, 1.16, -12.496], [-6.096, 2.92, -12.492], [-8.248, 0.04, -11.396], [-2.727, 3.519, -11.193], [-7.443, -6.258, -11.172], [-3.804, -0.701, -11.192], [-5.242, 4.11, -11.011], [-5.635, -4.268, -10.961], [-4.985, 7.295, -10.963], [-5.871, 1.322, -10.545], [-7.937, -2.633, -10.548], [-9.969, 3.497, -8.818], [-8.078, 0.02, -8.781], [-2.088, 3.442, -8.717], [-3.943, -0.063, -8.717], [-4.085, 6.963, -8.668], [-5.978, 3.548, -8.648], [-5.968, -3.53, -8.587], [-2.047, 8.156, -7.869], [-1.948, 1.13, -7.845], [-5.993, 1.129, -7.791], [-8.058, -2.316, -7.792], [-8.044, 4.588, -7.75], [-3.994, 4.669, -7.754], [-4.017, -2.31, -7.729], [-8.027, -2.317, -5.325], [-2.007, 8.11, -5.325], [-6.02, 1.158, -5.325], [-8.027, 4.634, -5.325], [-2.007, 1.158, -5.325], [-4.013, 4.634, -5.325], [-4.013, -2.317, -5.325], [-6.02, -1.158, -4.506], [-8.027, 2.317, -4.506], [-4.013, 2.317, -4.506], [-6.02, 5.793, -4.506], [-8.027, -4.634, -4.506], [-2.007, 5.793, -4.506], [-2.007, -1.158, -4.506], [-6.02, -1.158, -2.048], [-8.027, 2.317, -2.048], [-4.013, 2.317, -2.048], [-6.02, 5.793, -2.048], [-8.027, -4.634, -2.048], [-2.007, 5.793, -2.048], [-2.007, -1.158, -2.048], [-4.013, 0.0, -1.229], [-6.02, 3.476, -1.229], [-2.007, 3.476, -1.229], [-4.013, 6.951, -1.229], [-6.02, -3.476, -1.229], [-8.027, 0.0, -1.229], [-2.007, 10.427, -1.229], [-4.013, 0.0, 1.229], [-6.02, 3.476, 1.229], [-2.007, 3.476, 1.229], [-4.013, 6.951, 1.229], [-6.02, -3.476, 1.229], [-8.027, 0.0, 1.229], [0.0, 0.0, 1.229], [-2.007, 1.158, 2.048], [-4.013, 4.634, 2.048], [-8.027, -2.317, 2.048], [-2.007, 8.11, 2.048], [-4.013, -2.317, 2.048], [-6.02, 1.158, 2.048], [-8.027, 4.634, 2.048], [-2.007, 1.158, 4.506], [-4.013, 4.634, 4.506], [-8.027, -2.317, 4.506], [-2.007, 8.11, 4.506], [-4.013, -2.317, 4.506], [-6.02, 1.158, 4.506], [-8.027, 4.634, 4.506], [-8.027, -4.634, 5.325], [-2.007, 5.793, 5.325], [-6.02, -1.158, 5.325], [-8.027, 2.317, 5.325], [-2.007, -1.158, 5.325], [-4.013, 2.317, 5.325], [-6.02, 5.793, 5.325], [-2.003, 5.775, 7.722], [-7.992, 2.356, 7.755], [-2.019, -1.196, 7.769], [-8.015, -4.573, 7.774], [-6.032, 5.742, 7.837], [-4.058, 2.292, 7.85], [-5.999, -1.158, 7.854], [-10.042, 3.461, 8.576], [-3.994, 6.891, 8.594], [-8.094, 0.06, 8.614], [-2.076, 3.51, 8.686], [-3.953, -0.028, 8.759], [-6.051, 3.456, 8.805], [-5.956, -3.442, 8.792], [-8.107, -4.668, 10.532], [-6.185, 0.236, 10.842], [-9.101, 0.637, 10.874], [-3.292, 6.383, 10.884], [-2.474, 9.906, 10.979], [-3.064, -0.133, 11.146], [-6.592, 3.002, 11.208], [-2.358, 4.066, 11.184], [-5.863, -3.18, 11.36], [-7.184, -1.68, 12.495], [-3.56, 1.438, 12.448], [-5.146, 2.088, 12.463], [-7.984, -0.101, 12.504], [-4.413, 6.896, 12.51], [-7.93, -6.207, 12.506], [-6.701, -5.01, 12.526], [-8.107, 3.765, 12.565], [-4.062, -3.066, 12.554], [-3.759, 3.236, 12.531], [-2.783, -1.807, 12.592], [-8.948, -1.55, 12.659], [-5.994, 4.866, 13.449], [-2.217, 8.116, 13.456], [-0.971, 3.019, 13.514], [-4.89, -0.577, 13.502], [-7.61, 2.752, 13.897], [-2.75, 0.903, 13.884], [-3.73, 6.109, 13.893], [-0.993, 0.453, 13.875], [-7.617, 0.931, 13.884], [-6.046, 1.84, 13.912], [-3.481, 4.308, 13.879], [-6.617, -2.466, 13.962], [-2.052, 5.419, 13.938], [-2.293, -0.84, 13.932], [-4.978, -3.224, 13.989], [-6.448, -4.237, 14.005], [-8.752, 2.362, 15.248], [-2.36, 9.914, 15.236], [-6.673, 0.129, 15.258], [-7.699, -2.8, 15.372], [-2.698, 3.6, 15.343], [-2.324, 1.919, 15.288], [-7.675, 5.308, 15.367], [-4.699, 5.946, 15.439], [-5.347, 1.306, 15.464], [-1.308, 4.71, 15.369], [-3.687, 0.773, 15.436], [-3.719, 8.799, 15.43], [-6.339, 6.509, 15.493], [-7.422, 3.602, 15.43], [-3.372, 7.115, 15.349], [-6.366, -1.563, 15.424], [-5.764, 3.026, 15.272], [-1.691, 6.442, 15.463], [-3.382, -1.015, 15.384], [-4.446, 4.15, 15.359], [-4.685, -2.159, 15.369], [-0.643, 1.244, 15.492], [-8.394, 0.616, 15.441], [-7.35, -4.567, 15.49], [-2.312, 4.637, 16.824], [-6.479, 0.969, 16.816], [-1.243, -0.514, 16.799], [-5.444, -4.221, 16.86], [-4.078, 5.081, 16.845], [-8.096, 1.668, 16.816], [-3.045, -0.074, 16.851], [-7.059, -3.53, 16.878], [-2.865, 6.357, 16.838], [-6.633, 2.763, 16.82], [-1.837, 1.183, 16.826], [-5.616, -2.415, 16.854], [-9.03, 4.18, 17.408], [-5.066, 7.688, 17.37], [-8.051, -1.124, 17.402], [-4.063, 2.49, 17.398], [-1.6, 3.873, 18.197], [-5.87, 0.198, 18.234], [-2.541, 9.138, 18.193], [-6.857, 5.408, 18.249], [-8.037, -3.882, 18.225], [-4.086, -0.087, 18.209], [-9.042, 1.297, 18.197], [-5.086, 5.092, 18.223], [-1.55, 2.106, 18.25], [-5.21, -1.458, 18.224], [-2.59, 7.345, 18.236], [-6.245, 3.739, 18.193], [-2.748, 3.484, 19.485], [-6.715, 0.234, 19.811], [-3.75, 8.661, 19.403], [-7.707, 5.432, 19.816], [-7.371, -4.435, 19.801], [-3.417, -1.162, 19.426], [-8.38, 0.83, 19.822], [-4.41, 4.065, 19.487], [-1.429, 4.772, 19.686], [-5.335, 1.313, 19.558], [-2.479, 9.94, 19.758], [-6.338, 6.525, 19.557], [-0.666, 1.245, 19.597], [-4.784, -2.227, 19.73], [-1.634, 6.493, 19.521], [-5.794, 2.985, 19.712], [-7.773, -2.695, 19.508], [-3.649, 0.586, 19.833], [-8.825, 2.532, 19.432], [-4.651, 5.809, 19.838], [-2.331, 1.763, 19.831], [-6.458, -1.527, 19.487], [-3.308, 6.968, 19.831], [-7.482, 3.686, 19.453], [-8.532, -4.809, 21.095], [-4.224, -1.069, 21.017], [-9.58, 0.377, 21.053], [-5.273, 4.099, 21.038], [-2.086, 2.976, 21.093], [-6.034, -0.798, 21.073], [-3.085, 8.244, 21.03], [-7.042, 4.383, 21.061], [-8.602, -3.015, 21.059], [-4.883, 0.56, 21.084], [-9.524, 2.15, 21.022], [-5.931, 5.772, 21.071], [-7.025, 1.801, 21.908], [-3.039, 5.296, 21.884], [-6.126, -3.409, 21.854], [-2.064, 0.22, 21.907], [-7.811, -5.608, 22.464], [-3.631, -1.843, 22.421], [-8.851, -0.376, 22.44], [-4.689, 3.294, 22.433], [-8.041, 4.37, 22.438], [-4.047, 7.857, 22.393], [-7.081, -0.819, 22.43], [-3.04, 2.666, 22.476], [-9.259, 3.107, 22.429], [-5.552, 6.779, 22.426], [-8.312, -2.086, 22.47], [-4.477, 1.519, 22.472]]}, "structure_relaxed_in_r2scan": {"lattice_angstrom": [[-2.007, 10.427, 0.0], [-8.027, -6.951, 0.0], [3.115, 7.775, 39.315]], "species": ["B", "B", "B", "B", "B", "B", "B", "B", "B", "B", "B", "B", "B", "B", "B", "B", "B", "B", "B", "B", "B", "B", "B", "B", "B", "B", "B", "B", "B", "B", "B", "B", "B", "B", "B", "B", "Sc", "Sc", "Sc", "Sc", "B", "B", "B", "B", "B", "B", "B", "B", "B", "B", "B", "B", "Ge", "Ge", "Ge", "Ge", "Ge", "Ge", "Ge", "Sc", "Sc", "Ge", "Ge", "Ge", "Ge", "Ge", "Ge", "Ge", "Ge", "Ge", "Ge", "Ge", "Ge", "Ge", "Ge", "Ge", "Ge", "Ge", "Ge", "Ge", "Ge", "Ge", "Ge", "Ge", "Ge", "Ge", "Ge", "Ge", "Ge", "Ge", "Ge", "Ge", "Ge", "Ge", "Ge", "Ge", "Ge", "Ge", "Ge", "Ge", "Ge", "Ge", "Ge", "Ge", "Ge", "Ge", "Ge", "Ge", "Ge", "Ge", "Ge", "Ge", "Ge", "Ge", "Ge", "Ge", "Ge", "Ge", "Ge", "Ge", "Ge", "Ge", "Ge", "Ge", "Ge", "Ge", "Ge", "Ge", "Ge", "Ge", "Ge", "Ge", "Ge", "Ge", "Ge", "Ge", "Ge", "Ge", "Ge", "Ge", "Ge", "Ge", "Ge", "Ge", "Ge", "Sc", "Sc", "Ge", "Ge", "Ge", "Ge", "Ge", "Ge", "Ge", "B", "B", "B", "B", "B", "B", "B", "B", "B", "B", "B", "B", "Sc", "Sc", "Sc", "Sc", "B", "B", "B", "B", "B", "B", "B", "B", "B", "B", "B", "B", "B", "B", "B", "B", "B", "B", "B", "B", "B", "B", "B", "B", "B", "B", "B", "B", "B", "B", "B", "B", "B", "B", "B", "B", "B", "B", "B", "B", "B", "B", "B", "B", "B", "B", "B", "B", "Sc", "Sc", "Sc", "Sc", "B", "B", "B", "B", "B", "B", "B", "B", "B", "B", "B", "B", "B", "B", "B", "B", "B", "B", "B", "B", "B", "B", "B", "B", "B", "B", "B", "B", "B", "B", "B", "B", "B", "B", "B", "B", "B", "B", "B", "B", "B", "B", "B", "B", "B", "B", "B", "B", "Sc", "Sc", "Sc", "Sc", "B", "B", "B", "B", "B", "B", "B", "B", "B", "B", "B", "B"], "cartesian_positions_angstrom": [[-1.844, 7.49, -15.505], [-4.852, -1.208, -15.402], [-2.392, 2.817, -15.385], [-6.473, -0.61, -15.445], [-7.443, -3.516, -15.413], [-7.423, 4.549, -15.336], [-4.428, 5.133, -15.429], [-7.78, -1.83, -15.472], [-3.476, 8.02, -15.418], [-0.772, 2.247, -15.368], [-8.499, 1.714, -15.395], [-5.793, 3.991, -15.342], [-4.78, 6.812, -15.44], [-3.465, -0.076, -15.437], [-3.75, 1.618, -15.413], [-8.814, 3.401, -15.383], [-5.455, 2.259, -15.473], [-6.775, 1.154, -15.472], [-1.774, -0.654, -15.402], [-0.476, 0.473, -15.365], [-2.723, 4.572, -15.411], [-1.434, 5.726, -15.408], [-5.761, -4.12, -15.32], [-4.46, -2.998, -15.326], [-7.585, -0.865, -14.039], [-9.207, -0.129, -14.027], [-7.733, 0.904, -14.023], [-3.392, 2.55, -13.926], [-8.432, 4.35, -13.886], [-4.553, 7.76, -13.957], [-4.208, -1.921, -13.909], [-8.153, -5.53, -13.895], [-3.731, 4.322, -13.955], [-5.111, 3.134, -13.919], [-2.776, -0.847, -13.945], [-6.847, -4.267, -13.88], [-5.092, 0.524, -13.559], [-1.115, 4.045, -13.528], [-2.144, 9.204, -13.46], [-6.022, 5.606, -13.42], [-5.38, -1.84, -12.673], [-7.938, 3.388, -12.555], [-2.571, 1.888, -12.59], [-3.202, 5.305, -12.691], [-3.831, 6.984, -12.594], [-2.117, 6.671, -12.595], [-7.064, -1.503, -12.566], [-7.404, 1.694, -12.556], [-2.474, 0.107, -12.554], [-6.599, -3.169, -12.517], [-1.006, 1.034, -12.49], [-6.129, 2.87, -12.51], [-8.345, 0.036, -11.398], [-2.716, 3.462, -11.191], [-7.423, -6.261, -11.124], [-3.843, -0.711, -11.164], [-5.226, 3.953, -10.997], [-5.702, -4.216, -10.947], [-4.987, 7.322, -10.936], [-5.959, 1.216, -10.572], [-7.967, -2.615, -10.539], [-9.971, 3.511, -8.782], [-8.1, 0.005, -8.79], [-2.101, 3.446, -8.695], [-3.964, -0.048, -8.69], [-4.097, 6.964, -8.634], [-5.987, 3.526, -8.639], [-5.989, -3.483, -8.578], [-2.043, 8.153, -7.86], [-1.961, 1.137, -7.831], [-6.018, 1.125, -7.791], [-8.081, -2.308, -7.778], [-8.037, 4.617, -7.757], [-4.011, 4.658, -7.755], [-4.027, -2.294, -7.719], [-8.027, -2.317, -5.325], [-2.007, 8.11, -5.325], [-6.02, 1.158, -5.325], [-8.027, 4.634, -5.325], [-2.007, 1.158, -5.325], [-4.013, 4.634, -5.325], [-4.013, -2.317, -5.325], [-6.02, -1.158, -4.506], [-8.027, 2.317, -4.506], [-4.013, 2.317, -4.506], [-6.02, 5.793, -4.506], [-8.027, -4.634, -4.506], [-2.007, 5.793, -4.506], [-2.007, -1.158, -4.506], [-6.02, -1.158, -2.048], [-8.027, 2.317, -2.048], [-4.013, 2.317, -2.048], [-6.02, 5.793, -2.048], [-8.027, -4.634, -2.048], [-2.007, 5.793, -2.048], [-2.007, -1.158, -2.048], [-4.013, 0.0, -1.229], [-6.02, 3.476, -1.229], [-2.007, 3.476, -1.229], [-4.013, 6.951, -1.229], [-6.02, -3.476, -1.229], [-8.027, 0.0, -1.229], [-2.007, 10.427, -1.229], [-4.013, 0.0, 1.229], [-6.02, 3.476, 1.229], [-2.007, 3.476, 1.229], [-4.013, 6.951, 1.229], [-6.02, -3.476, 1.229], [-8.027, 0.0, 1.229], [0.0, 0.0, 1.229], [-2.007, 1.158, 2.048], [-4.013, 4.634, 2.048], [-8.027, -2.317, 2.048], [-2.007, 8.11, 2.048], [-4.013, -2.317, 2.048], [-6.02, 1.158, 2.048], [-8.027, 4.634, 2.048], [-2.007, 1.158, 4.506], [-4.013, 4.634, 4.506], [-8.027, -2.317, 4.506], [-2.007, 8.11, 4.506], [-4.013, -2.317, 4.506], [-6.02, 1.158, 4.506], [-8.027, 4.634, 4.506], [-8.027, -4.634, 5.325], [-2.007, 5.793, 5.325], [-6.02, -1.158, 5.325], [-8.027, 2.317, 5.325], [-2.007, -1.158, 5.325], [-4.013, 2.317, 5.325], [-6.02, 5.793, 5.325], [-1.997, 5.759, 7.714], [-7.982, 2.35, 7.746], [-1.983, -1.193, 7.776], [-7.999, -4.571, 7.77], [-6.025, 5.755, 7.826], [-4.042, 2.291, 7.843], [-5.98, -1.178, 7.844], [-10.012, 3.465, 8.595], [-3.972, 6.89, 8.588], [-8.078, 0.03, 8.57], [-2.049, 3.501, 8.673], [-3.925, -0.031, 8.749], [-6.041, 3.463, 8.774], [-5.954, -3.456, 8.79], [-8.088, -4.656, 10.544], [-6.196, 0.317, 10.798], [-9.04, 0.607, 10.85], [-3.266, 6.4, 10.89], [-2.465, 9.934, 11.016], [-3.1, -0.086, 11.157], [-6.696, 3.002, 11.141], [-2.303, 4.09, 11.166], [-5.839, -3.19, 11.364], [-7.135, -1.656, 12.51], [-3.604, 1.481, 12.47], [-5.169, 2.275, 12.479], [-7.907, -0.059, 12.526], [-4.373, 6.914, 12.539], [-7.948, -6.132, 12.522], [-6.684, -4.955, 12.559], [-8.145, 3.807, 12.54], [-4.038, -3.06, 12.563], [-3.659, 3.262, 12.567], [-2.791, -1.77, 12.616], [-8.88, -1.484, 12.715], [-6.007, 4.836, 13.456], [-2.137, 8.132, 13.49], [-0.945, 3.07, 13.525], [-4.89, -0.515, 13.531], [-7.69, 2.789, 13.864], [-2.747, 0.946, 13.878], [-3.695, 6.123, 13.923], [-0.991, 0.499, 13.889], [-7.567, 0.993, 13.899], [-6.051, 2.026, 13.926], [-3.428, 4.318, 13.899], [-6.589, -2.406, 13.974], [-2.013, 5.424, 13.947], [-2.294, -0.81, 13.943], [-4.945, -3.133, 13.998], [-6.42, -4.176, 14.033], [-8.73, 2.421, 15.273], [-2.334, 9.961, 15.256], [-6.706, 0.173, 15.341], [-7.671, -2.763, 15.361], [-2.657, 3.595, 15.352], [-2.32, 1.904, 15.351], [-7.664, 5.362, 15.403], [-4.692, 5.94, 15.426], [-5.338, 1.309, 15.393], [-1.29, 4.73, 15.404], [-3.704, 0.761, 15.373], [-3.679, 8.815, 15.417], [-6.308, 6.52, 15.45], [-7.378, 3.665, 15.368], [-3.371, 7.115, 15.382], [-6.35, -1.512, 15.458], [-5.706, 3.056, 15.373], [-1.694, 6.471, 15.433], [-3.346, -0.993, 15.421], [-4.39, 4.156, 15.388], [-4.644, -2.124, 15.421], [-0.609, 1.297, 15.461], [-8.436, 0.658, 15.4], [-7.34, -4.515, 15.504], [-2.336, 4.593, 16.836], [-6.37, 1.11, 16.825], [-1.251, -0.542, 16.799], [-5.353, -4.102, 16.871], [-4.049, 5.096, 16.854], [-8.07, 1.647, 16.807], [-3.011, 0.026, 16.842], [-7.024, -3.441, 16.886], [-2.794, 6.352, 16.852], [-6.745, 2.866, 16.824], [-1.676, 1.18, 16.859], [-5.617, -2.321, 16.881], [-8.998, 4.257, 17.486], [-5.032, 7.672, 17.424], [-8.045, -1.039, 17.45], [-4.059, 2.49, 17.461], [-1.724, 3.826, 18.204], [-5.77, 0.332, 18.209], [-2.566, 9.154, 18.177], [-6.705, 5.58, 18.234], [-8.044, -3.64, 18.228], [-4.034, -0.094, 18.192], [-9.014, 1.401, 18.196], [-5.018, 4.949, 18.23], [-1.356, 2.088, 18.252], [-5.248, -1.393, 18.254], [-2.494, 7.361, 18.207], [-6.385, 3.818, 18.184], [-2.697, 3.65, 19.695], [-6.709, 0.238, 19.731], [-3.734, 8.749, 19.449], [-7.749, 5.391, 19.665], [-7.371, -4.492, 19.656], [-3.383, -1.099, 19.465], [-8.342, 0.824, 19.756], [-4.319, 4.21, 19.688], [-1.312, 4.836, 19.578], [-5.322, 1.367, 19.588], [-2.446, 9.983, 19.752], [-6.396, 6.558, 19.695], [-0.71, 1.26, 19.706], [-4.75, -2.187, 19.752], [-1.618, 6.535, 19.534], [-5.685, 3.05, 19.624], [-7.671, -2.7, 19.664], [-3.642, 0.68, 19.752], [-8.751, 2.544, 19.528], [-4.672, 5.956, 19.678], [-2.379, 1.86, 19.72], [-6.405, -1.542, 19.626], [-3.332, 7.042, 19.726], [-7.42, 3.643, 19.599], [-8.386, -4.699, 21.124], [-4.245, -1.06, 21.043], [-9.486, 0.452, 21.065], [-5.359, 4.015, 21.107], [-2.038, 2.853, 21.149], [-6.026, -0.658, 21.107], [-3.055, 8.224, 21.025], [-7.048, 4.59, 21.085], [-8.73, -2.919, 21.088], [-4.778, 0.614, 21.1], [-9.572, 2.224, 21.056], [-5.704, 5.777, 21.108], [-7.009, 1.905, 21.878], [-3.051, 5.339, 21.825], [-6.059, -3.335, 21.824], [-2.002, 0.248, 21.872], [-7.725, -5.496, 22.478], [-3.67, -1.856, 22.422], [-8.789, -0.267, 22.442], [-4.693, 3.281, 22.482], [-7.998, 4.427, 22.462], [-4.012, 7.982, 22.402], [-7.057, -0.792, 22.453], [-3.008, 2.657, 22.528], [-9.271, 3.193, 22.431], [-5.364, 6.775, 22.436], [-8.405, -1.998, 22.47], [-4.424, 1.537, 22.491]]}}, {"contact_face": "(111)", "contact_strains_percent": [1.5, 1.5], "area_angstrom2": 97.6, "formula": "B167Ge98Sc19", "electron_barrier_eV": 0.29, "hole_barrier_eV": 0.36, "interface_energy_J_per_m2": 1.61, "rough_electron_barriers_at_the_semiconductors_upper_and_lower_faces_from_the_field_in_its_middle_eV": [0.51, 0.07], "depth_of_the_deepest_atom_whose_bonding_differs_from_the_bulks_angstrom": 3.4, "k_mesh": [4, 4, 1], "largest_force_eV_per_angstrom": 0.114, "relaxation_settled": true, "thickest_mixed_layer_angstrom": 1.4, "contact_atoms": 186, "contact_atoms_over_3.6_angstrom_from_the_semiconductors": 126, "structure_from_the_learned_potential": {"lattice_angstrom": [[-2.007, 10.427, 0.0], [-8.027, -6.951, 0.0], [-0.888, -0.719, 39.043]], "species": ["B", "B", "B", "B", "B", "B", "B", "B", "B", "B", "B", "B", "B", "B", "B", "B", "B", "B", "B", "B", "B", "B", "B", "B", "B", "B", "B", "B", "B", "B", "B", "B", "B", "B", "B", "B", "Sc", "Sc", "Sc", "Sc", "B", "B", "B", "B", "B", "B", "B", "B", "B", "B", "B", "B", "Ge", "Ge", "Ge", "Ge", "Ge", "Ge", "Ge", "Sc", "Sc", "Ge", "Ge", "Ge", "Ge", "Ge", "Ge", "Ge", "Ge", "Ge", "Ge", "Ge", "Ge", "Ge", "Ge", "Ge", "Ge", "Ge", "Ge", "Ge", "Ge", "Ge", "Ge", "Ge", "Ge", "Ge", "Ge", "Ge", "Ge", "Ge", "Ge", "Ge", "Ge", "Ge", "Ge", "Ge", "Ge", "Ge", "Ge", "Ge", "Ge", "Ge", "Ge", "Ge", "Ge", "Ge", "Ge", "Ge", "Ge", "Ge", "Ge", "Ge", "Ge", "Ge", "Ge", "Ge", "Ge", "Ge", "Ge", "Ge", "Ge", "Ge", "Ge", "Ge", "Ge", "Ge", "Ge", "Ge", "Ge", "Ge", "Ge", "Ge", "Ge", "Ge", "Ge", "Ge", "Ge", "Ge", "Ge", "Ge", "Ge", "Ge", "Ge", "Ge", "Ge", "Sc", "Ge", "Ge", "Ge", "Ge", "Ge", "Ge", "Ge", "B", "B", "B", "B", "B", "B", "B", "B", "B", "B", "B", "Sc", "Sc", "Sc", "Sc", "B", "B", "B", "B", "B", "B", "B", "B", "B", "B", "B", "B", "B", "B", "B", "B", "B", "B", "B", "B", "B", "B", "B", "B", "B", "B", "B", "B", "B", "B", "B", "B", "B", "B", "B", "B", "B", "B", "B", "B", "B", "B", "B", "B", "B", "B", "B", "B", "Sc", "Sc", "Sc", "Sc", "B", "B", "B", "B", "B", "B", "B", "B", "B", "B", "B", "B", "B", "B", "B", "B", "B", "B", "B", "B", "B", "B", "B", "B", "B", "B", "B", "B", "B", "B", "B", "B", "B", "B", "B", "B", "B", "B", "B", "B", "B", "B", "B", "B", "B", "B", "B", "B", "Sc", "Sc", "Sc", "Sc", "B", "B", "B", "B", "B", "B", "B", "B", "B", "B", "B", "B"], "cartesian_positions_angstrom": [[-5.297, -1.186, -15.517], [-4.369, 1.809, -15.519], [-5.312, 7.049, -15.354], [-6.353, 4.096, -15.363], [-6.651, -2.292, -15.489], [-7.642, 2.949, -15.428], [-9.327, 3.617, -15.345], [-2.721, 1.256, -15.266], [-8.331, -1.611, -15.317], [-1.398, 2.398, -15.314], [-2.345, 7.613, -15.374], [-7.713, -5.143, -15.399], [-8.669, 0.075, -15.415], [-3.558, -1.663, -15.266], [-3.636, 6.476, -15.334], [-4.67, 3.506, -15.4], [-2.268, -0.455, -15.594], [-2.623, 9.403, -15.476], [-3.313, 4.713, -15.409], [-7.275, 1.184, -15.335], [-1.667, 4.173, -15.424], [-5.655, 0.567, -15.364], [-6.338, -4.019, -15.287], [-6.706, 5.862, -15.336], [-4.507, -0.849, -14.002], [-2.936, -0.032, -14.031], [-4.457, 0.925, -14.039], [-8.342, -4.381, -13.901], [-9.34, 0.812, -13.917], [-5.35, 4.274, -13.885], [-7.97, 1.982, -13.914], [-8.762, -2.619, -13.9], [-9.683, 2.6, -13.906], [-5.682, 6.082, -13.888], [-3.981, 5.471, -13.904], [-7.017, -3.132, -13.876], [-7.02, -0.536, -13.501], [-3.836, 8.136, -13.401], [-3.071, 3.037, -13.419], [-8.046, 4.695, -13.441], [-6.821, 1.874, -12.672], [-0.948, 1.616, -12.624], [-4.181, -3.3, -12.617], [-5.616, 3.2, -12.552], [-1.581, 6.773, -12.535], [-2.042, 0.216, -12.552], [-0.376, -0.118, -12.531], [-5.094, 1.594, -12.573], [-4.791, -1.645, -12.514], [-1.495, 4.948, -12.507], [-3.084, 5.769, -12.493], [-5.99, -2.86, -12.48], [-3.902, 0.115, -11.452], [-8.18, 0.8, -11.194], [-4.784, 6.304, -11.159], [-1.106, 3.268, -11.159], [-6.627, -4.142, -10.967], [-6.305, 4.205, -10.921], [-9.036, 3.257, -10.977], [-6.135, -1.34, -10.468], [-2.093, 5.813, -10.402], [-3.997, 0.025, -8.857], [-1.994, 3.412, -8.746], [-4.096, 6.945, -8.738], [-8.029, 0.047, -8.665], [-6.038, 3.491, -8.61], [-6.02, -3.546, -8.602], [-9.959, 3.492, -8.695], [-5.977, 1.152, -7.823], [-1.998, 1.114, -7.852], [-4.022, -2.261, -7.827], [-4.007, 4.629, -7.804], [-8.047, -2.348, -7.791], [-2.049, 8.132, -7.815], [-8.018, 4.6, -7.697], [-8.027, -2.317, -5.325], [-2.007, 8.11, -5.325], [-6.02, 1.158, -5.325], [-8.027, 4.634, -5.325], [-2.007, 1.158, -5.325], [-4.013, 4.634, -5.325], [-4.013, -2.317, -5.325], [-6.02, -1.158, -4.506], [-8.027, 2.317, -4.506], [-4.013, 2.317, -4.506], [-6.02, 5.793, -4.506], [-8.027, -4.634, -4.506], [-2.007, 5.793, -4.506], [-2.007, -1.158, -4.506], [-6.02, -1.158, -2.048], [-8.027, 2.317, -2.048], [-4.013, 2.317, -2.048], [-6.02, 5.793, -2.048], [-8.027, -4.634, -2.048], [-2.007, 5.793, -2.048], [-2.007, -1.158, -2.048], [-4.013, 0.0, -1.229], [-6.02, 3.476, -1.229], [-2.007, 3.476, -1.229], [-4.013, 6.951, -1.229], [-6.02, -3.476, -1.229], [-8.027, 0.0, -1.229], [-2.007, 10.427, -1.229], [-4.013, 0.0, 1.229], [-6.02, 3.476, 1.229], [-2.007, 3.476, 1.229], [-4.013, 6.951, 1.229], [-6.02, -3.476, 1.229], [-8.027, 0.0, 1.229], [0.0, 0.0, 1.229], [-2.007, 1.158, 2.048], [-4.013, 4.634, 2.048], [-8.027, -2.317, 2.048], [-2.007, 8.11, 2.048], [-4.013, -2.317, 2.048], [-6.02, 1.158, 2.048], [-8.027, 4.634, 2.048], [-2.007, 1.158, 4.506], [-4.013, 4.634, 4.506], [-8.027, -2.317, 4.506], [-2.007, 8.11, 4.506], [-4.013, -2.317, 4.506], [-6.02, 1.158, 4.506], [-8.027, 4.634, 4.506], [-8.027, -4.634, 5.325], [-2.007, 5.793, 5.325], [-6.02, -1.158, 5.325], [-8.027, 2.317, 5.325], [-2.007, -1.158, 5.325], [-4.013, 2.317, 5.325], [-6.02, 5.793, 5.325], [-1.993, -1.16, 7.727], [-4.184, 2.339, 7.749], [-8.01, -4.653, 7.79], [-6.039, -1.163, 7.789], [-2.05, 5.813, 7.795], [-7.989, 2.363, 7.856], [-6.011, 5.744, 7.891], [-2.112, 3.39, 8.492], [-4.003, 0.017, 8.485], [-10.052, 3.464, 8.622], [-8.022, 0.019, 8.646], [-6.015, -3.456, 8.686], [-4.013, 6.995, 8.697], [-6.053, 3.478, 9.025], [-8.415, -2.452, 10.381], [-3.208, 0.318, 10.741], [-2.816, 2.913, 10.848], [-0.739, -0.036, 10.936], [-3.445, 6.566, 11.044], [-7.632, 0.429, 11.081], [-5.891, -3.472, 11.187], [-5.939, 3.711, 11.722], [-4.792, 5.529, 12.199], [-6.496, 5.729, 12.213], [-1.82, 7.002, 12.24], [-0.982, 1.727, 12.303], [-2.584, 8.735, 12.268], [-1.488, 3.481, 12.334], [-5.944, -0.09, 12.309], [-5.39, -1.701, 12.365], [-7.807, -3.959, 12.342], [-8.91, 1.494, 12.324], [-4.159, -0.458, 12.351], [-5.165, 7.679, 13.212], [-9.069, 3.974, 13.236], [-3.862, 2.077, 13.234], [-7.81, -1.377, 13.307], [-6.382, 2.534, 13.608], [-2.253, 6.064, 13.671], [-1.546, 0.853, 13.693], [-2.306, 4.279, 13.672], [-1.325, -0.939, 13.66], [-3.884, 5.338, 13.686], [-3.017, -0.248, 13.677], [-6.353, 0.774, 13.698], [-7.924, 1.707, 13.701], [-5.168, -4.308, 13.736], [-5.646, -2.595, 13.818], [-6.892, -3.87, 13.784], [-7.274, 3.348, 14.989], [-3.303, 6.848, 14.942], [-4.17, 3.984, 14.971], [-7.64, 5.048, 15.035], [-5.49, 2.862, 15.064], [-8.232, 0.539, 15.193], [-3.616, 8.555, 15.126], [-2.54, 3.395, 15.174], [-0.602, 1.115, 15.222], [-4.555, -2.432, 15.204], [-3.282, -1.263, 15.137], [-2.269, 1.699, 15.124], [-1.54, 6.385, 15.219], [-6.568, -0.162, 15.191], [-7.304, -4.702, 15.317], [-1.215, 4.612, 15.109], [-5.259, 1.059, 15.138], [-6.229, -1.846, 15.318], [-3.62, 0.499, 15.189], [-7.604, -2.96, 15.119], [-2.278, 9.771, 15.135], [-4.589, 5.658, 15.312], [-8.671, 2.274, 15.149], [-6.268, 6.19, 15.287], [-7.116, 0.646, 16.621], [-3.336, 4.277, 16.55], [-6.05, -4.662, 16.603], [-2.318, -1.031, 16.602], [-5.879, 1.915, 16.569], [-1.849, 5.382, 16.618], [-4.904, -3.354, 16.666], [-0.905, 0.104, 16.633], [-7.632, 2.368, 16.571], [-3.431, 6.088, 16.585], [-6.733, -2.996, 16.642], [-2.539, 0.763, 16.594], [-0.998, 2.761, 17.189], [-4.848, -0.555, 17.18], [-1.869, 8.15, 17.144], [-5.902, 4.423, 17.187], [-7.36, -0.366, 18.008], [-3.68, 3.264, 17.926], [-6.368, -5.55, 18.032], [-2.758, -1.957, 17.993], [-8.939, -1.219, 18.001], [-4.895, 1.955, 17.958], [-7.926, -6.503, 17.973], [-3.836, -3.372, 18.005], [-7.454, -2.182, 18.004], [-3.15, 1.543, 17.985], [-8.328, 3.126, 17.956], [-4.043, 6.862, 18.005], [-1.109, 4.463, 19.201], [-5.297, 1.147, 19.548], [-2.19, 9.69, 19.264], [-6.305, 6.434, 19.622], [-6.657, 0.014, 19.589], [-2.481, 3.345, 19.24], [-7.61, 5.236, 19.603], [-3.49, 8.498, 19.225], [-8.345, 0.465, 19.264], [-4.199, 4.031, 19.418], [-7.268, -4.672, 19.376], [-3.14, -1.214, 19.526], [-7.46, -2.938, 19.576], [-3.584, 0.46, 19.365], [-8.547, 2.19, 19.414], [-4.662, 5.71, 19.257], [-1.581, 6.139, 19.634], [-5.564, 2.907, 19.283], [-0.567, 1.017, 19.534], [-4.517, -2.256, 19.177], [-6.202, -1.665, 19.162], [-2.23, 1.586, 19.525], [-7.217, 3.488, 19.289], [-3.258, 6.738, 19.61], [-8.47, -2.098, 20.806], [-4.066, 1.237, 20.844], [-9.361, 3.048, 20.811], [-5.031, 6.433, 20.827], [-6.866, -1.261, 20.793], [-2.889, 2.566, 20.831], [-7.867, 4.048, 20.875], [-3.925, 7.813, 20.83], [-8.381, -0.324, 20.824], [-4.64, 2.952, 20.809], [-7.453, -5.584, 20.862], [-3.735, -2.384, 20.78], [-1.821, 0.011, 21.584], [-5.89, -3.674, 21.677], [-2.943, 5.12, 21.672], [-6.873, 1.745, 21.604], [-8.738, -3.078, 22.214], [-4.402, 0.219, 22.194], [-9.673, 2.127, 22.221], [-5.469, 5.503, 22.226], [-1.904, 2.583, 22.22], [-5.904, -0.861, 22.152], [-2.864, 7.81, 22.182], [-6.901, 4.366, 22.241], [-8.159, -4.791, 22.243], [-4.327, -1.595, 22.184], [-9.107, 0.428, 22.207], [-5.243, 3.738, 22.202]]}, "structure_relaxed_in_r2scan": {"lattice_angstrom": [[-2.007, 10.427, 0.0], [-8.027, -6.951, 0.0], [-0.805, -0.749, 39.082]], "species": ["B", "B", "B", "B", "B", "B", "B", "B", "B", "B", "B", "B", "B", "B", "B", "B", "B", "B", "B", "B", "B", "B", "B", "B", "B", "B", "B", "B", "B", "B", "B", "B", "B", "B", "B", "B", "Sc", "Sc", "Sc", "Sc", "B", "B", "B", "B", "B", "B", "B", "B", "B", "B", "B", "B", "Ge", "Ge", "Ge", "Ge", "Ge", "Ge", "Ge", "Sc", "Sc", "Ge", "Ge", "Ge", "Ge", "Ge", "Ge", "Ge", "Ge", "Ge", "Ge", "Ge", "Ge", "Ge", "Ge", "Ge", "Ge", "Ge", "Ge", "Ge", "Ge", "Ge", "Ge", "Ge", "Ge", "Ge", "Ge", "Ge", "Ge", "Ge", "Ge", "Ge", "Ge", "Ge", "Ge", "Ge", "Ge", "Ge", "Ge", "Ge", "Ge", "Ge", "Ge", "Ge", "Ge", "Ge", "Ge", "Ge", "Ge", "Ge", "Ge", "Ge", "Ge", "Ge", "Ge", "Ge", "Ge", "Ge", "Ge", "Ge", "Ge", "Ge", "Ge", "Ge", "Ge", "Ge", "Ge", "Ge", "Ge", "Ge", "Ge", "Ge", "Ge", "Ge", "Ge", "Ge", "Ge", "Ge", "Ge", "Ge", "Ge", "Ge", "Ge", "Ge", "Ge", "Sc", "Ge", "Ge", "Ge", "Ge", "Ge", "Ge", "Ge", "B", "B", "B", "B", "B", "B", "B", "B", "B", "B", "B", "Sc", "Sc", "Sc", "Sc", "B", "B", "B", "B", "B", "B", "B", "B", "B", "B", "B", "B", "B", "B", "B", "B", "B", "B", "B", "B", "B", "B", "B", "B", "B", "B", "B", "B", "B", "B", "B", "B", "B", "B", "B", "B", "B", "B", "B", "B", "B", "B", "B", "B", "B", "B", "B", "B", "Sc", "Sc", "Sc", "Sc", "B", "B", "B", "B", "B", "B", "B", "B", "B", "B", "B", "B", "B", "B", "B", "B", "B", "B", "B", "B", "B", "B", "B", "B", "B", "B", "B", "B", "B", "B", "B", "B", "B", "B", "B", "B", "B", "B", "B", "B", "B", "B", "B", "B", "B", "B", "B", "B", "Sc", "Sc", "Sc", "Sc", "B", "B", "B", "B", "B", "B", "B", "B", "B", "B", "B", "B"], "cartesian_positions_angstrom": [[-5.426, -1.1, -15.474], [-4.419, 1.892, -15.481], [-5.406, 7.088, -15.425], [-6.43, 4.168, -15.357], [-6.74, -2.217, -15.46], [-7.728, 3.035, -15.373], [-9.417, 3.648, -15.388], [-2.744, 1.282, -15.418], [-8.432, -1.582, -15.34], [-1.444, 2.42, -15.415], [-2.396, 7.654, -15.375], [-7.765, -5.104, -15.376], [-8.719, 0.113, -15.368], [-3.705, -1.646, -15.405], [-3.703, 6.536, -15.343], [-4.749, 3.58, -15.428], [-2.338, -0.478, -15.509], [-2.715, 9.414, -15.399], [-3.396, 4.755, -15.359], [-7.348, 1.258, -15.387], [-1.777, 4.176, -15.379], [-5.729, 0.666, -15.438], [-6.412, -3.953, -15.304], [-6.782, 5.918, -15.317], [-4.477, -0.829, -14.029], [-2.998, 0.189, -14.037], [-4.625, 0.935, -14.049], [-8.476, -4.313, -13.93], [-9.427, 0.872, -13.895], [-5.382, 4.349, -13.904], [-8.025, 2.004, -13.924], [-8.839, -2.547, -13.889], [-9.71, 2.688, -13.908], [-5.749, 6.178, -13.902], [-4.048, 5.577, -13.891], [-7.096, -3.074, -13.889], [-7.034, -0.455, -13.521], [-4.057, 8.288, -13.444], [-3.101, 2.928, -13.476], [-8.116, 4.773, -13.411], [-6.836, 1.927, -12.741], [-1.022, 1.712, -12.636], [-4.224, -3.256, -12.6], [-5.658, 3.257, -12.594], [-1.654, 6.831, -12.502], [-2.095, 0.339, -12.576], [-0.369, 0.006, -12.548], [-5.159, 1.606, -12.583], [-4.774, -1.595, -12.546], [-1.631, 5.003, -12.513], [-3.184, 5.888, -12.457], [-6.042, -2.77, -12.505], [-3.896, 0.186, -11.431], [-8.232, 0.8, -11.196], [-4.9, 6.289, -11.141], [-1.201, 3.351, -11.179], [-6.758, -3.934, -10.961], [-6.308, 4.118, -10.871], [-9.058, 3.258, -10.95], [-6.05, -1.222, -10.48], [-2.154, 5.858, -10.348], [-3.974, 0.032, -8.816], [-1.992, 3.433, -8.725], [-4.16, 6.952, -8.722], [-8.059, 0.053, -8.651], [-6.023, 3.47, -8.572], [-6.057, -3.525, -8.615], [-9.939, 3.486, -8.664], [-5.977, 1.143, -7.809], [-1.968, 1.128, -7.849], [-4.064, -2.256, -7.811], [-4.003, 4.634, -7.795], [-8.054, -2.332, -7.783], [-2.079, 8.132, -7.808], [-8.002, 4.614, -7.7], [-8.027, -2.317, -5.325], [-2.007, 8.11, -5.325], [-6.02, 1.158, -5.325], [-8.027, 4.634, -5.325], [-2.007, 1.158, -5.325], [-4.013, 4.634, -5.325], [-4.013, -2.317, -5.325], [-6.02, -1.158, -4.506], [-8.027, 2.317, -4.506], [-4.013, 2.317, -4.506], [-6.02, 5.793, -4.506], [-8.027, -4.634, -4.506], [-2.007, 5.793, -4.506], [-2.007, -1.158, -4.506], [-6.02, -1.158, -2.048], [-8.027, 2.317, -2.048], [-4.013, 2.317, -2.048], [-6.02, 5.793, -2.048], [-8.027, -4.634, -2.048], [-2.007, 5.793, -2.048], [-2.007, -1.158, -2.048], [-4.013, 0.0, -1.229], [-6.02, 3.476, -1.229], [-2.007, 3.476, -1.229], [-4.013, 6.951, -1.229], [-6.02, -3.476, -1.229], [-8.027, 0.0, -1.229], [-2.007, 10.427, -1.229], [-4.013, 0.0, 1.229], [-6.02, 3.476, 1.229], [-2.007, 3.476, 1.229], [-4.013, 6.951, 1.229], [-6.02, -3.476, 1.229], [-8.027, 0.0, 1.229], [0.0, 0.0, 1.229], [-2.007, 1.158, 2.048], [-4.013, 4.634, 2.048], [-8.027, -2.317, 2.048], [-2.007, 8.11, 2.048], [-4.013, -2.317, 2.048], [-6.02, 1.158, 2.048], [-8.027, 4.634, 2.048], [-2.007, 1.158, 4.506], [-4.013, 4.634, 4.506], [-8.027, -2.317, 4.506], [-2.007, 8.11, 4.506], [-4.013, -2.317, 4.506], [-6.02, 1.158, 4.506], [-8.027, 4.634, 4.506], [-8.027, -4.634, 5.325], [-2.007, 5.793, 5.325], [-6.02, -1.158, 5.325], [-8.027, 2.317, 5.325], [-2.007, -1.158, 5.325], [-4.013, 2.317, 5.325], [-6.02, 5.793, 5.325], [-1.985, -1.16, 7.727], [-4.182, 2.354, 7.763], [-7.993, -4.643, 7.76], [-6.038, -1.161, 7.774], [-2.048, 5.831, 7.798], [-8.008, 2.378, 7.854], [-6.019, 5.761, 7.868], [-2.074, 3.386, 8.436], [-3.999, 0.02, 8.455], [-10.059, 3.497, 8.608], [-7.998, 0.043, 8.643], [-6.014, -3.445, 8.671], [-4.03, 6.985, 8.69], [-6.077, 3.498, 9.006], [-8.489, -2.33, 10.37], [-3.209, 0.194, 10.725], [-2.699, 2.867, 10.821], [-0.728, 0.086, 10.941], [-3.428, 6.262, 10.963], [-7.496, 0.419, 11.072], [-5.909, -3.401, 11.172], [-6.065, 3.673, 11.756], [-4.846, 5.408, 12.218], [-6.603, 5.68, 12.226], [-2.061, 7.103, 12.255], [-0.956, 1.808, 12.371], [-2.429, 8.902, 12.305], [-1.484, 3.525, 12.36], [-5.825, -0.054, 12.366], [-5.298, -1.706, 12.395], [-7.804, -3.799, 12.35], [-8.822, 1.369, 12.332], [-4.059, -0.476, 12.408], [-5.11, 7.602, 13.244], [-8.946, 4.041, 13.229], [-3.854, 2.101, 13.226], [-7.79, -1.281, 13.336], [-6.457, 2.581, 13.633], [-2.335, 6.118, 13.663], [-1.501, 0.88, 13.725], [-2.286, 4.315, 13.697], [-1.228, -0.894, 13.675], [-3.903, 5.256, 13.684], [-2.942, -0.275, 13.73], [-6.278, 0.825, 13.722], [-7.915, 1.607, 13.726], [-5.228, -4.331, 13.762], [-5.556, -2.575, 13.836], [-6.915, -3.728, 13.796], [-7.226, 3.411, 15.1], [-3.271, 6.877, 14.99], [-4.164, 4.007, 15.014], [-7.574, 5.093, 15.17], [-5.476, 2.88, 15.055], [-8.218, 0.554, 15.188], [-3.593, 8.584, 15.126], [-2.53, 3.378, 15.153], [-0.535, 1.113, 15.211], [-4.56, -2.378, 15.286], [-3.277, -1.238, 15.214], [-2.22, 1.684, 15.175], [-1.514, 6.394, 15.187], [-6.56, -0.109, 15.188], [-7.266, -4.717, 15.235], [-1.222, 4.598, 15.181], [-5.221, 1.09, 15.184], [-6.256, -1.802, 15.259], [-3.593, 0.517, 15.2], [-7.623, -2.948, 15.209], [-2.231, 9.783, 15.155], [-4.595, 5.724, 15.253], [-8.622, 2.295, 15.183], [-6.224, 6.283, 15.209], [-7.116, 0.716, 16.621], [-3.197, 4.242, 16.55], [-6.209, -4.572, 16.66], [-2.248, -1.042, 16.625], [-5.864, 1.999, 16.582], [-1.844, 5.464, 16.621], [-4.87, -3.418, 16.688], [-0.879, 0.121, 16.644], [-7.591, 2.454, 16.609], [-3.485, 6.034, 16.592], [-6.618, -2.83, 16.674], [-2.568, 0.728, 16.634], [-0.872, 2.753, 17.259], [-4.871, -0.6, 17.221], [-1.811, 8.153, 17.28], [-5.935, 4.546, 17.23], [-7.445, -0.266, 17.987], [-3.514, 3.266, 17.913], [-6.532, -5.461, 18.054], [-2.646, -1.953, 18.011], [-8.918, -1.26, 18.0], [-4.895, 2.169, 17.973], [-7.901, -6.624, 17.997], [-3.815, -3.326, 18.021], [-7.345, -2.086, 18.01], [-3.217, 1.485, 17.993], [-8.215, 3.216, 17.992], [-4.064, 6.809, 17.994], [-1.128, 4.507, 19.288], [-5.204, 1.094, 19.386], [-2.21, 9.741, 19.4], [-6.261, 6.401, 19.585], [-6.532, 0.003, 19.453], [-2.482, 3.428, 19.333], [-7.529, 5.218, 19.526], [-3.48, 8.573, 19.356], [-8.269, 0.517, 19.367], [-4.251, 4.019, 19.334], [-7.198, -4.633, 19.51], [-3.13, -1.182, 19.52], [-7.454, -2.928, 19.56], [-3.489, 0.506, 19.468], [-8.56, 2.214, 19.401], [-4.63, 5.713, 19.268], [-1.565, 6.211, 19.586], [-5.592, 2.836, 19.47], [-0.529, 1.109, 19.457], [-4.503, -2.274, 19.259], [-6.157, -1.716, 19.278], [-2.156, 1.671, 19.434], [-7.209, 3.423, 19.464], [-3.221, 6.78, 19.58], [-8.366, -2.108, 20.85], [-4.22, 1.322, 20.848], [-9.226, 3.038, 20.868], [-5.032, 6.45, 20.849], [-6.852, -1.123, 20.813], [-2.855, 2.495, 20.838], [-7.865, 4.212, 20.931], [-3.872, 7.771, 20.883], [-8.476, -0.355, 20.889], [-4.524, 3.091, 20.854], [-7.545, -5.616, 20.927], [-3.643, -2.304, 20.817], [-1.808, -0.016, 21.592], [-5.921, -3.6, 21.618], [-2.866, 5.157, 21.692], [-6.864, 1.738, 21.579], [-8.664, -3.075, 22.237], [-4.541, 0.32, 22.183], [-9.549, 2.119, 22.253], [-5.428, 5.542, 22.247], [-1.908, 2.649, 22.23], [-5.89, -0.89, 22.174], [-2.858, 7.891, 22.244], [-6.874, 4.44, 22.289], [-8.205, -4.824, 22.284], [-4.219, -1.48, 22.179], [-9.174, 0.376, 22.254], [-5.182, 3.809, 22.241]]}}], "notes_on_the_results": {"notes": ["at electron barriers under 0.28 eV the Fermi level is inside r²SCAN's own conduction band, whose electrons may hold the barrier up", "the search could add or remove atoms at the chemical potentials given, as if from a reservoir, and the interface energy includes what that gained; had the two crystals been their only source, with pure elements left over, the same cells would give 2.27 J/m², or less if those elements reacted in turn"]}, "run_times": ["structure search with the learned potential PET-MAD, 2 runs (284 to 286 atoms): 1,479 to 1,589 s each on 16 vCPUs (AMD EPYC).", "r²SCAN relaxation in our DFT code, 2 runs (284 to 286 atoms): 1,047 to 1,653 s each on 16 vCPUs (AMD EPYC, Intel Xeon).", "r²SCAN single point in our DFT code (286 atoms): 522 s on 60 vCPUs (AMD EPYC).", "r²SCAN single point in our DFT code (284 atoms): 256 s on 60 vCPUs (AMD EPYC)."]}